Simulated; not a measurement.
{"material": "perovskite SrHfO₃ with 6 Sn for Hf in 8 formula units, with its cations in a quasi-random order, stress-free", "wanted": "its permittivity, soft modes and gap, as a capacitor's dielectric", "series": ["perovskite SrMO₃ with 6 Sn for M in 8 formula units, with its cations in a quasi-random order, stress-free: M changes", "perovskite SrHfO₃ with n times 1 Sn for Hf, with its cations in a quasi-random order, stress-free: the share changes", "perovskite AHfO₃ with 6 Sn for Hf in 8 formula units, with its cations in a quasi-random order, stress-free: A changes"], "method": "Plane-wave PAW DFT in VASP 6.6.1 (a patched build, r10), at 0 K and without spin, in a neutral periodic cell, Sr₈Hf₂Sn₆O₂₄. It has a cutoff of 600 eV, mostly the GW potentials, a correction for Pulay stress, and 8 k-points, moved a quarter of a step off Γ. Its cations' order is the one in that cell whose pair correlations are nearest to a random alloy's. The learned potential PET-MAD searched for distortions from 34 shaken starts, and PBEsol relaxed its lowest minimum. As the cell repeats, its remaining Hf atoms form endless rows of sites under 4 Å apart. Each functional relaxed the atoms and the lattice itself, and went on downhill wherever a vibration at Γ was unstable, alone or with a strain, whose stiffness was taken from the learned potential. So only distortions with this cell's period were tried. Force constants are by central differences: along all 117 directions in PBEsol, and along the soft and polar ones (19 in r²SCAN+rVV10 and 20 in the LDA) in the others, with PBEsol's between the rest. Optical permittivities and Born charges are by perturbation theory, which VASP doesn't have for meta-GGAs. So each permittivity that is labelled r²SCAN+rVV10 has that functional's structure and forces, but PBEsol's optical part and Born charges on that structure. For fields of 1 MV/cm, the atoms are relaxed at fixed strain under the field's forces on their zero-field Born charges, with the symmetry that the field leaves. Gaps are on a finer mesh through Γ. A hybrid's is for the r²SCAN+rVV10 structure, as PBEsol's gap there plus the hybrid's change from it on a coarse mesh. The dielectric-dependent hybrid is PBE0 with its share of exact exchange set to 1 over PBEsol's mean optical permittivity there.", "definitions": "Permittivities are relative and at fixed strain, for one domain with classical ions at 0 K, and have no part from moving walls, hopping defects or carriers. a, b and c are the conventional axes of the ideal perovskite structure, as this cell deforms them. Where it shears them, values along a, b and c are along the three perpendicular directions that lie nearest to them. A mean is a third of the trace. A numerical range is for every force constant being 0.1 eV/Å² stiffer or softer, and a permittivity is given as over a value where a direction that carries a dipole is too flat to resolve. The permittivity between two fields is the change in electric displacement over the change in field, each applied to the relaxed cell. An axis's soft mode is the lowest transverse vibration that gives at least a tenth of the ions' permittivity along it, or else the one that gives most. Where several give about a tenth, a slight change in the forces can change which that is. A negative frequency is an imaginary one. A polar distortion is one that allows a polarisation which the ions on their ideal sites wouldn't, and may be only a dopant's off-centring. Shifts are from the nearest ideal sites, less the anions' mean shift. Their polarisation has no part from the electrons, and includes that of the atoms that move around a dopant or vacancy, which isn't ferroelectricity. Space groups hold within 0.012 Å, and coordinations are Hoppe's effective ones. A cell's framework is the bonds of the cations on Hf's sites, up to 1.3 times each one's mean length. The cell counts as its phase while it keeps most of the ideal framework's bonds, gains few others, and keeps roughly its shape, so it may be tilted, distorted, or rebuilt around a dopant.", "known_errors": ["Against measurements, where the first method is judged by marks that were set beforehand. In these checks alone, a cell with any polar distortion counts as having a 1/ε of 0, since none of the measured crystals is ferroelectric.", "1/ε of zirconates, hafnates, scandates and like perovskites at room temperature, in r²SCAN+rVV10, PBEsol and the LDA: 22 values are off by a mean 10%, 13% and 11%, or with signs −2.5%, −8% and −2.3% (mark 20%). That passes.", "1/ε between undoped oxides or their axes, in r²SCAN+rVV10, PBEsol and the LDA: 20 changes are off by 23%, 24% and 26% of their mean size (mark 50%); the sign is right in 20, 20 and 20 of 20 (mark 80%). That passes. Scored again afterwards, with each polar cell's own permittivity: 20 changes are off by 24%, 26% and 26% of their mean size; the sign is right in 20, 19 and 20 of 20.", "1/ε with doping or alloying, in rutile, perovskites and MgO, where Al in rutile has only a sign, in r²SCAN+rVV10, PBEsol and the LDA: 7 changes are off by 132%, 122% and 136% of their mean size (mark 50%); the sign is right in 8, 5 and 7 of 10 (mark 80%). That misses. Scored again afterwards, with each polar cell's own permittivity: 7 changes are off by 62%, 72% and 63% of their mean size; the sign is right in 8, 6 and 7 of 10.", "The permittivity in a field has no check against measurements for such oxides.", "Undoped oxides' soft modes at room temperature, in r²SCAN+rVV10, PBEsol and the LDA: 11 values are off by a mean 17%, 27% and 15%, or with signs −14%, −27% and −9% (mark 15%). That misses.", "Undoped oxides' lattice constants at room temperature, in r²SCAN+rVV10, PBEsol and the LDA: 12 values are off by a mean 0.2%, 0.3% and 1.2%, or with signs −0.2%, −0.3% and −1.2% (mark 0.5%). That passes.", "Undoped oxides' optical permittivity, which for the first method is PBEsol's on its structure, in r²SCAN+rVV10, PBEsol and the LDA: 7 values are off by a mean 15%, 16% and 15%, or with signs 15%, 16% and 15% (mark 10%). That misses.", "Undoped oxides' gaps, mostly optical ones, in HSE06, the dielectric-dependent hybrid, r²SCAN+rVV10, PBEsol and the LDA: 18 values are off by a mean 8%, 6%, 29%, 42% and 40%, or with signs −2.6%, 3.0%, −29%, −42% and −40% (mark 10%); 11 changes are off by 38%, 20%, 38%, 48% and 43% of their mean size (mark 50%); the sign is right in 10, 11, 10, 9 and 10 of 11 (mark 80%). That passes.", "A ferroelectric cell's permittivity is that of one frozen domain. So a dopant or strain that makes it more polar can lower it here, and yet raise it at room temperature, by bringing the Curie point nearer. No such permittivity has a check against measurements.", "A finer k-mesh moved a soft mode's force constant by up to 0.1 eV/Å² in rutile, anatase and SrTiO₃, which is about 3% of a permittivity of 100, and 30% of one of 1,000. Equivalent axes can differ by as much. Four cases were repeated whole on finer meshes, which moved their gaps by under 1%.", "In the first 63 repeats in Quantum ESPRESSO, with other potentials, PBEsol's 1/ε differed by a median 3%. Soft crystals differed more: KTaO₃'s permittivity was about 330 here and 2,500 there, and BaO's 109 and 75.", "A doped cell is one arrangement, and not an average over them. So the arrangement, and the cell's shape, can decide the sign of a change, and of a trend with the share.", "The learned potential slightly favours polar forms. Of the first 135 cells that were searched again from another seed, two ended lower, by 1 and 4 meV per formula unit. "], "static_permittivity_along_a_b_c": {"r²SCAN+rVV10": [17.7, 18.0, 18.3], "PBEsol": [18.6, 19.8, 19.3], "LDA": [17.4, 18.5, 18.0]}, "mean_static_permittivity": {"r²SCAN+rVV10": 18.0, "PBEsol": 19.2, "LDA": 18.0}, "principal_static_permittivities": {"r²SCAN+rVV10": [16.6, 17.9, 19.4], "PBEsol": [17.8, 19.7, 20.1], "LDA": [16.7, 18.3, 18.9]}, "optical_permittivity_along_a_b_c": {"PBEsol on the r²SCAN+rVV10 structure": [4.38, 4.36, 4.36], "PBEsol": [4.42, 4.39, 4.39], "LDA": [4.35, 4.32, 4.33]}, "along b (the most polarisable axis in PBEsol)": {"static_permittivity's_numerical_range": {"r²SCAN+rVV10": [17.7, 18.3], "PBEsol": [19.3, 20.2], "LDA": [18.2, 18.9]}, "permittivity_between_fields_of_±1_MV_per_cm": {"r²SCAN+rVV10": 17.9, "PBEsol": 19.7, "LDA": 18.5}, "polarisation_gained_in_each_field_uC_per_cm2": {"r²SCAN+rVV10": [1.5, 1.5], "PBEsol": [1.66, 1.66], "LDA": [1.55, 1.55]}, "energy_stored_in_each_field_J_per_cm3": {"r²SCAN+rVV10": [0.74, 0.74], "PBEsol": [0.83, 0.83], "LDA": [0.77, 0.77]}}, "soft_mode_along_a_b_c_per_cm": {"r²SCAN+rVV10": [272, 145, 272], "PBEsol": [145, 137, 150], "LDA": [152, 143, 156]}, "its_share_of_the_ions'_permittivity": {"r²SCAN+rVV10": [0.15, 0.27, 0.19], "PBEsol": [0.11, 0.27, 0.1], "LDA": [0.12, 0.25, 0.1]}, "the_cell's_lowest_and_highest_optical_vibration_per_cm": {"PBEsol": [71, 790]}, "gap_eV": {"r²SCAN+rVV10": 3.35, "PBEsol": 2.61, "LDA": 2.87, "HSE06": 4.33, "dielectric-dependent hybrid": 4.88}, "dielectric-dependent_hybrid's_share_of_exact_exchange": 0.229, "space_group": {"r²SCAN+rVV10": "P-1", "PBEsol": "P-1", "LDA": "P-1"}, "a_b_c_A": {"r²SCAN+rVV10": [4.047, 4.041, 4.054], "PBEsol": [4.051, 4.043, 4.058], "LDA": [4.014, 4.006, 4.021]}, "angles_deg": {"r²SCAN+rVV10": [90.1, 90.1, 89.9], "PBEsol": [90.1, 90.3, 89.9], "LDA": [90.1, 90.3, 89.9]}, "volume_per_formula_unit_A3": {"r²SCAN+rVV10": 66.3, "PBEsol": 66.47, "LDA": 64.66}, "mean_polar_shift_of_Hf_along_a_b_c_A": {"r²SCAN+rVV10": [0.0, 0.0, 0.0], "PBEsol": [0.0, 0.0, 0.0], "LDA": [0.0, 0.0, 0.0]}, "mean_angle_at_the_anions_that_join_octahedra_deg": {"r²SCAN+rVV10": 158.3, "PBEsol": 156.5, "LDA": 156.1}, "what_explains_them_in_r²SCAN+rVV10": {"by_element": {"Sr": {"mean_bond_A": 2.683, "shortest_bond_A": 2.509, "coordination": 8.4, "largest_shift_A": 0.16, "mean_PBEsol_born_charge_along_a_b_c_e": [2.55, 2.5, 2.54]}, "Sn": {"mean_bond_A": 2.058, "shortest_bond_A": 2.044, "coordination": 6.0, "largest_shift_A": 0.0, "mean_PBEsol_born_charge_along_a_b_c_e": [4.33, 4.33, 4.32]}, "Hf": {"mean_bond_A": 2.067, "shortest_bond_A": 2.062, "coordination": 6.0, "largest_shift_A": 0.0, "mean_PBEsol_born_charge_along_a_b_c_e": [5.48, 5.48, 5.72]}, "O": {"largest_shift_A": 0.4, "mean_PBEsol_born_charge_along_a_b_c_e": [-2.39, -2.37, -2.4]}}, "framework's_bonds": {"ideal": 48, "lost": 0, "new": 0}, "valence_edge": {"over_the_mean_potential_at_the_oxygen_cores_eV": 121.73, "elements'_shares": {"O": 0.95}}, "conduction_edge": {"over_the_mean_potential_at_the_oxygen_cores_eV": 125.08, "elements'_shares": {"O": 0.43, "Sn": 0.4, "Hf": 0.12, "Sr": 0.05}}}, "changes": {"from": "perovskite SrHfO₃, stress-free", "1000 over the mean static permittivity": {"r²SCAN+rVV10": 19.2, "PBEsol": 18.8, "LDA": 19.6, "methods_agree_on_the_sign": "yes"}, "the permittivity between fields of ±1 MV/cm along the most polarisable axis": {"r²SCAN+rVV10": -10.2, "PBEsol": -11.7, "LDA": -10.7, "methods_agree_on_the_sign": "yes"}, "the gap, in eV": {"r²SCAN+rVV10": -1.43, "PBEsol": -1.57, "LDA": -1.27, "HSE06": -1.53, "dielectric-dependent hybrid": -1.51, "methods_agree_on_the_sign": "yes"}}, "r²SCAN+rVV10_structure": {"cell_A": [[8.094, 0.005, -0.007], [0.005, 8.083, -0.007], [-0.007, -0.007, 8.107]], "fractional_positions": {"Sr": "0.9855 0.0018 0.0098; 0.9908 0.0025 0.5148; 0.0172 0.4992 0.9895; 0.0115 0.5002 0.4839; 0.4885 0.9998 0.0161; 0.4828 0.0008 0.5105; 0.5092 0.4975 0.9852; 0.5145 0.4982 0.4902", "Sn": "0.2500 0.2500 0.2500; 0.2500 0.2500 0.7500; 0.2500 0.7500 0.2500; 0.2500 0.7500 0.7500; 0.7500 0.2500 0.2500; 0.7500 0.2500 0.7500", "Hf": "0.7500 0.7500 0.2500; 0.7500 0.7500 0.7500", "O": "0.2815 0.2848 0.0002; 0.0003 0.2862 0.2179; 0.2219 0.0005 0.2103; 0.2185 0.2152 0.4998; 0.0007 0.2135 0.7813; 0.2912 0.0005 0.7765; 0.2850 0.7150 0.0001; 0.0015 0.7168 0.2174; 0.2781 0.4995 0.2897; 0.2150 0.7850 0.4999; 0.0016 0.7832 0.7826; 0.2088 0.4995 0.7235; 0.7186 0.2111 0.9998; 0.4997 0.2138 0.2821; 0.7879 0.0016 0.2782; 0.7814 0.2889 0.5002; 0.4993 0.2865 0.7187; 0.7247 0.0016 0.7092; 0.7186 0.7851 0.0000; 0.4985 0.7832 0.2826; 0.7121 0.4984 0.2218; 0.7814 0.7149 0.5000; 0.4984 0.7168 0.7174; 0.7753 0.4984 0.7908"}}, "run_times": ["a search with the learned potential PET-MAD, 3 runs (20 to 40 atoms): 61 to 91 s each on 16 vCPUs (AMD EPYC, Intel Xeon).", "PBEsol relaxation in VASP, 2 runs (40 atoms): 217 to 555 s each on 32 vCPUs (AMD EPYC, Intel Xeon).", "PBEsol forces on displaced atoms in VASP, 8 runs (40 atoms): 1,140 to 2,309 s each on 32 vCPUs (AMD EPYC, Intel Xeon).", "r²SCAN+rVV10 relaxation in VASP (40 atoms): 1,314 s on 32 vCPUs (AMD EPYC).", "PBEsol permittivity and Born charges by perturbation theory in VASP, 2 runs (40 atoms): 2,076 to 5,159 s each on 32 vCPUs (AMD EPYC, Intel Xeon).", "r²SCAN+rVV10 forces on displaced atoms in VASP, 7 runs (40 atoms): 893 to 1,467 s each on 32 vCPUs (AMD EPYC, Intel Xeon).", "r²SCAN+rVV10 relaxation under constant forces in VASP (40 atoms): 1,338 s on 32 vCPUs (AMD EPYC).", "r²SCAN+rVV10 levels on a fine mesh in VASP (40 atoms): 707 s on 32 vCPUs (Intel Xeon).", "PBEsol relaxation under constant forces in VASP (40 atoms): 345 s on 32 vCPUs (AMD EPYC).", "PBEsol levels on a fine mesh in VASP, 2 runs (40 atoms): 527 to 850 s each on 32 vCPUs (AMD EPYC, Intel Xeon).", "LDA relaxation in VASP (40 atoms): 673 s on 32 vCPUs (AMD EPYC).", "LDA forces on displaced atoms in VASP, 4 runs (40 atoms): 252 to 1,043 s each on 32 vCPUs (AMD EPYC, Intel Xeon).", "LDA permittivity and Born charges by perturbation theory in VASP (40 atoms): 1,589 s on 32 vCPUs (AMD EPYC).", "LDA relaxation under constant forces in VASP (40 atoms): 229 s on 32 vCPUs (Intel Xeon).", "LDA levels on a fine mesh in VASP (40 atoms): 432 s on 32 vCPUs (Intel Xeon).", "HSE06 single point in VASP, 3 runs (20 to 40 atoms): 683 to 1,248 s each on 32 vCPUs (AMD EPYC, Intel Xeon).", "dielectric-dependent hybrid single point in VASP (40 atoms): 1,403 s on 32 vCPUs (Intel Xeon).", "PBEsol relaxation in VASP, 4 runs (20 atoms): 121 to 254 s each on 16 vCPUs (AMD EPYC, Intel Xeon).", "PBEsol forces on displaced atoms in VASP, 4 runs (20 atoms): 451 to 1,072 s each on 16 vCPUs (AMD EPYC, Intel Xeon).", "r²SCAN+rVV10 relaxation in VASP, 2 runs (20 atoms): 648 to 967 s each on 16 vCPUs (AMD EPYC).", "PBEsol permittivity and Born charges by perturbation theory in VASP, 2 runs (20 atoms): 544 to 2,349 s each on 16 vCPUs (AMD EPYC).", "r²SCAN+rVV10 forces on displaced atoms in VASP, 5 runs (20 atoms): 690 to 982 s each on 16 vCPUs (AMD EPYC).", "LDA relaxation in VASP, 2 runs (20 atoms): 261 to 301 s each on 16 vCPUs (AMD EPYC).", "LDA forces on displaced atoms in VASP, 5 runs (20 atoms): 120 to 669 s each on 16 vCPUs (AMD EPYC).", "PBEsol levels on a fine mesh in VASP, 2 runs (20 atoms): 229 to 277 s each on 16 vCPUs (AMD EPYC)."]}